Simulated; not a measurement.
{"formula": "Sr2GeAsN", "space_group": "P2_1/m", "property": "band gap under pressure", "method": {"name": "r²SCAN, from cells of slightly less and more volume with the shape and atoms relaxed, at 0 K", "program": "dft", "known_error": "In our tests of r²SCAN on nine mostly stiff crystals without moments, the gap's dE/d ln V was on average 1.0 eV from the measured one and its dE/dP 7 meV per GPa, though a soft crystal's error per GPa can be many times that."}, "caution": "Some of these results are doubtful; see the notes after them.", "values": {"gap_slope_with_pressure_meV_per_GPa": 1.9, "gap_slope_with_log_volume_eV": -0.1, "least_direct_gap_slope_with_log_volume_eV": -0.37, "hydrostatic_bulk_modulus_GPa": 50.6}, "structure": {"cell": {"a": 6.711, "b": 3.978, "c": 9.314, "beta": 108.4}, "sites": [["Sr", "2e", 0.2015, 0.25, 0.4502], ["Sr", "2e", 0.2108, 0.25, 0.8746], ["Ge", "2e", 0.5447, 0.25, 0.3108], ["As", "2e", 0.6827, 0.25, 0.8346], ["N", "2e", 0.823, 0.25, 0.3155]], "relaxed_in": "r²SCAN", "starting_structure": "a calculated one from the Alexandria database"}, "ground_state": {"method": "r²SCAN", "program": "dft", "energy_above_hull_meV_per_atom": 103, "band_gap_eV": 0.36, "magnetic_order": "none"}, "notes_on_the_results": {"notes": ["With 1% less and more volume (steps of 0.01 in ln V), and the shape and atoms relaxed, the pressure changes by +0.52 and −0.49 GPa, which is a bulk modulus of 50.6 GPa. Each 1% of volume changes a by 0.26%, b by 0.38% and c by 0.37%, and the angles too.", "The r²SCAN gap changes by +1 meV when squeezed and by 0 meV when stretched, so dE/d ln V is −0.10 eV and dE/dP is 1.9 meV per GPa.", "The least direct gap changes by +4 meV when squeezed and by −4 meV when stretched, so its dE/d ln V is −0.37 eV and its dE/dP is 7.4 meV per GPa.", "A slope of under 1 eV in the volume is within the method's error, so even its sign is unsure.", "The remaining notes are on the crystal's structure and ground state.", "In r²SCAN, a gap as narrow as this crystal's is often half the real one, or less."]}, "run_times": {"this_property": ["r²SCAN relaxation in a fixed cell, 7 runs (10 atoms, 160 k-points): from 6 s (1 step) to 78 s (9 steps) on 16 vCPUs, summing to 3.8 min.", "r²SCAN single point with band energies, 3 runs (10 atoms, 96 k-points, bands at 69 k-points): 6 to 9 s each on 16 vCPUs, summing to 22 s.", "Together these used 66 vCPU-minutes."]}}